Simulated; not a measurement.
{"formula": "(C3H6O)(Br2)", "space_group": "C2/c", "property": "refractive index and optical absorption", "method": {"name": "r²SCAN+rVV10 by independent particles, moved to HSE06's gap, without excitons, local fields, phonons or spin–orbit coupling", "program": "dft", "known_error": "In our tests on three crystals of molecules or rare-gas atoms the refractive index was 6 to 9% too high, partly because their relaxed cells are denser than the measured ones."}, "notes": ["Local fields, which are strong in a molecule or a molecular ion, would lower the index most along its bonds, and can halve the birefringence, though they hardly changed a carbonate's.", "The onsets rest on HSE06's gap, which is too narrow in such crystals, and leave out excitons, which lower a real edge and so take back much of that error, or reverse it. In our two tests, that gap lay 0.3 and 0.4 eV above the measured edge of absorption.", "Coordinates of k are in the reciprocal axes of the conventional cell.", "The remaining notes are on the crystal's structure and ground state.", "In a crystal of molecules, the gap in r²SCAN+rVV10 was typically 35 to 45% narrower than by G₀W₀ in our tests."], "caution": "Some of these results are doubtful; see the notes after them.", "structure": {"cell": {"a": 7.605, "b": 7.216, "c": 11.429, "beta": 101.01}, "sites": [["C", "4e", 0, 0.2234, 0.25], ["C", "8f", 0.1292, 0.33, 0.3398], ["H", "8f", 0.0603, 0.3671, 0.4124], ["H", "8f", 0.1676, 0.4592, 0.3021], ["H", "8f", 0.2467, 0.2474, 0.3762], ["O", "4e", 0, 0.0529, 0.25], ["Br", "8f", 0.1718, 0.1538, 0.9239]], "relaxed_in": "r²SCAN+rVV10", "starting_structure": "a measured one, of the deuterated compound, from the Crystallography Open Database"}, "values": {"refractive_index_at_long_wavelengths": 1.81, "electronic_permittivity": 3.27, "refractive_index_at_589_nm": 1.89, "refractive_index_at_589_nm_by_polarisation": {"at 27° from a": 1.56, "along b": 1.94, "at 38° from c": 2.12}, "birefringence_at_long_wavelengths": 0.441, "birefringence_at_589_nm": 0.556, "abbe_number": 12, "onset_of_direct_absorption_at_1_per_μm_eV": 3.69, "onset_above_band_gap_eV": 0.05, "onset_of_direct_absorption_at_10_per_μm_eV": 3.69, "direct_absorption_at_589_nm_per_μm": 0, "efficiency_of_an_ideal_solar_cell_0.5_μm_thick_by_direct_absorption_percent": 0.6}, "ground_state": {"method": "r²SCAN+rVV10", "program": "dft", "energy_above_hull_meV_per_atom": 156, "magnetic_order": "none"}, "notes_on_the_results": {"notes": ["Every transition is moved up by 1.05 eV, which makes the least direct gap 3.69 eV, as in HSE06. The band gap in HSE06 is 3.63 eV, and without phonons nothing is absorbed between the two.", "The transition across r²SCAN+rVV10's least direct gap, at a point near k = (0.23, 0, −0.24), is weak: its Kane energy 2|p|²/m is 0.96 eV, as a mean over polarisations. The first transition at that point whose mean Kane energy is 1 eV or more lies 3.00 eV higher. But absorption is strong just above that gap, so the transition across the least direct gap doesn't describe the edge.", "Some polarisation reaches 1 per μm at 3.69 eV, and at 4.27 eV all of them do, a spread of 0.59 eV. The first polarisation lies at 38° from c and the last at 27° from a, 89° apart.", "Up to 11 eV, the mean ε₂, smoothed by 0.1 eV, has 6 peaks, of which the lowest in energy and the most prominent are 3.6 at 3.8 eV, 5.1 at 4.3 eV, 3.2 at 7.5 eV and 2.4 at 9.5 eV.", "Spin–orbit coupling, which is left out, narrows the band gap by 0.07 eV, and may move the onsets by as much.", "The remaining notes are on the crystal's structure and ground state.", "Its volume ends 6% smaller than in the measured structure from which it began. The calculation leaves out thermal and zero-point expansion."]}, "run_times": {"this_property": ["HSE06 single point with band energies (24 atoms, 30 k-points, bands at 8 k-points): 16 s on 16 vCPUs (AMD EPYC).", "r²SCAN+rVV10 single point with independent-particle optics (24 atoms, 48 k-points, 106 bands, k·p interpolation between the k-points): 13 s on 16 vCPUs (AMD EPYC).", "r²SCAN+rVV10 single point with independent-particle optics (24 atoms, 48 k-points, 1 k-point for the optics, 37 empty bands): 10 s on 16 vCPUs (AMD EPYC).", "Together these used 10 vCPU-minutes."]}}